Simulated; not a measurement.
{"material": "amorphous Sb₄₇Te₂₉S₂₄", "family": "selector and phase-change alloys", "design": {"base": "Sb", "second": "S", "second_percent": 24, "third": "Te", "third_percent": 29, "fourth": null, "fourth_percent": 0}, "nominal_atomic_percent": {"S": 24.0, "Sb": 47.0, "Te": 29.0}, "method": "One cell of this glass, which learned potentials quenched from the melt and DFT then relaxed. One cell's values scatter about the glass's. The melts were cooled under a load, which was chosen to bring six trial glasses near their measured densities. So fast a quench leaves more disorder than a real glass has, and the composition may really crystallise or unmix. The cells were relaxed in r²SCAN+rVV10 at one k-point, without spin, first by VASP and then more tightly by our DFT code, which moved this cell's atoms by up to 0.14 Å. The density, the neighbours, the spectrum and HSE06's levels are our DFT code's, of the cells as it left them. The moduli, the formation energy and any dielectric constant are VASP's, of the cells as VASP had left them. A cell counts as relaxed if no force is over 0.15 eV/Å. A learned potential proposes how the ions follow a strain or a field, and directions in which it slides are pinned. That can leave one cell's modulus a fifth too high. The moduli are Voigt's averages, an upper bound. Neighbours are counted within 0.4 Å of the sum of their covalent radii but not across four-membered rings, and their means are over the atoms. The mean bond length averages each kind of bond's median. The formation energy is from the elements' crystals and molecules, whose runs had their own cutoff and k-meshes, with no correction. The electrons' responses are plain r²SCAN's. The spectrum is our DFT code's, of independent electrons on a 2×2×2 mesh, with the empty bands raised by HSE06's shift. Tauc's line is fitted where α is 100,000 to 400,000 per cm. The index is at 1550 nm, from that spectrum alone. The index leaves out the defects' absorption, below the Tauc gap or under 0.25 eV in r²SCAN. From that cut up to the foot of the range of Tauc's fit, or to 0.2 eV above the cut if that is higher, ε₂ is capped by a curve of Tauc's form, (1 − cut/E)², which is scaled to meet the spectrum there, so that ε₂ falls to zero with no step. That shape is a choice. The cut, and the share of ε₂ that the cap keeps, are the whole glass's. A nearly gapless cell's index can be a fifth from the others'. In plain r²SCAN this cell's gap is 0.35 eV at Γ, but 0.07 eV on the spectrum's mesh, so a gap at Γ overstates its band gap.", "check_against_measurements": {"summary": "Against measurements on chalcogenide films and glasses, this method's mean error, and its root-mean-square error in a change, were: density 3% low and 4% (32 cases, and 1 with no value); Young's modulus 14% low and 20% (32 cases); index 7% high and 11% (18 cases); dielectric constant κ 4% high and 24% (8 cases, and 2 with no value); Tauc gap 22% low and 29% (27 cases). Over amorphous materials of all sorts, they were 1% high and 2% for 50 bond lengths, and 1% high and 13% for 53 coordination numbers. Between like materials the Tauc gap did no better than predicting no change. There were too few cases to judge dielectric constant κ. No formation energy or thermal conductivity was compared. The check didn't have the cap on the spectrum, or our DFT code's relaxation, spectra and levels, so the errors with those are untested.", "properties": {"density": {"bar": "met", "least_change_taken_as_resolved": "10%"}, "Young's modulus": {"bar": "missed, with an error in a change of 20%, against a bar of 13% and 44% for predicting no change", "least_change_taken_as_resolved": "22%"}, "refractive index": {"bar": "missed, with an error in a change of 11%, against a bar of 3.5% and 22% for predicting no change", "least_change_taken_as_resolved": "13%"}, "mean bond length": {"bar": "missed, with an error in a change of 2.7% among films, against a bar of 2% and 22% for predicting no change", "least_change_taken_as_resolved": "4%"}, "mean coordination number": {"bar": "missed, with an error in a change of 13% (15% among films), against a bar of 10% and 69% for predicting no change", "least_change_taken_as_resolved": "17%"}}, "failed": {"Tauc gap, between like materials": "an error in a change of 29%, against a bar of 9% and 24% for predicting no change"}}, "atoms_in_the_cell": {"S": 24, "Sb": 46, "Te": 29}, "density_g_per_cm3": 5.32, "youngs_modulus_gpa": null, "mean_coordination": 2.626, "mean_bond_length_angstrom": 2.74, "formation_energy_ev_per_atom": -0.067, "refractive_index": 4.103, "tauc_gap_ev": 0.859, "bulk_modulus_gpa": null, "shear_modulus_gpa": null, "hse06_gap_between_levels_at_gamma_ev": 0.495, "failures": ["It gave no response to a field. As VASP had left it, its ε∞ was very uneven or far too large, as a level in the gap can make it, and is left out."], "structure_from_the_learned_potential": {"cubic_cell_side_angstrom": 14.487, "positions_angstrom": {"S": [[6.29, 4.889, 11.17], [12.954, 4.048, 14.283], [4.773, 5.808, 14.29], [12.216, 7.043, 1.339], [0.1, 5.012, 2.943], [9.231, 7.459, 10.251], [0.662, 9.686, 0.198], [9.972, 4.546, 11.267], [11.667, 12.147, 5.56], [0.506, 10.951, 10.291], [9.599, 0.204, 4.32], [3.784, 11.237, 1.772], [0.883, 6.997, 5.983], [6.969, 2.382, 5.613], [8.126, 9.052, 7.53], [9.452, 10.175, 1.024], [2.064, 7.835, 11.787], [12.822, 1.788, 2.564], [5.668, 10.735, 8.928], [3.544, 3.286, 3.729], [12.485, 13.23, 8.656], [3.2, 13.15, 10.023], [12.224, 8.499, 5.458], [0.316, 4.833, 11.641]], "Sb": [[7.258, 7.446, 5.29], [12.367, 1.494, 4.945], [13.601, 7.718, 9.943], [13.109, 10.499, 6.655], [7.016, 7.461, 9.14], [10.479, 2.802, 12.885], [6.912, 12.314, 10.304], [4.705, 9.699, 14.316], [3.675, 1.59, 7.389], [3.791, 5.509, 5.174], [12.637, 14.212, 14.207], [8.498, 14.362, 0.302], [0.19, 13.449, 9.786], [0.234, 8.007, 3.799], [9.513, 10.955, 5.257], [2.731, 5.398, 11.476], [7.013, 11.926, 14.331], [4.084, 10.02, 4.211], [3.376, 12.147, 7.789], [0.887, 2.087, 13.11], [10.669, 14.206, 9.989], [4.075, 9.233, 10.362], [13.491, 5.39, 5.85], [3.54, 0.08, 0.943], [13.778, 6.414, 14.091], [4.655, 4.303, 7.695], [2.958, 11.46, 11.878], [5.945, 7.444, 1.415], [2.868, 2.871, 0.552], [8.09, 3.482, 10.041], [10.16, 7.617, 7.969], [4.731, 1.018, 4.676], [1.238, 2.574, 2.985], [10.908, 9.409, 3.3], [1.866, 9.788, 8.519], [0.261, 3.329, 9.602], [2.402, 7.909, 14.386], [11.797, 10.328, 0.26], [6.051, 3.877, 13.416], [1.237, 11.589, 1.746], [7.986, 0.308, 6.992], [8.168, 12.814, 3.49], [8.516, 2.359, 3.706], [8.716, 7.339, 0.451], [8.386, 10.603, 12.17], [12.292, 4.457, 2.154]], "Te": [[10.61, 3.707, 5.25], [6.814, 9.603, 3.409], [6.784, 8.298, 12.502], [6.214, 5.3, 3.65], [6.289, 1.081, 1.687], [9.062, 12.264, 8.433], [12.495, 5.393, 8.639], [10.226, 1.843, 8.169], [0.224, 2.834, 6.179], [12.021, 7.638, 12.268], [5.943, 0.83, 8.941], [2.21, 5.486, 8.666], [11.687, 9.765, 9.135], [11.505, 12.207, 12.586], [0.89, 13.713, 13.583], [12.659, 1.605, 11.274], [7.974, 5.176, 7.62], [8.191, 1.077, 12.189], [2.609, 2.034, 10.876], [8.43, 4.418, 0.418], [9.601, 6.919, 3.355], [3.009, 7.672, 2.909], [2.236, 14.179, 3.605], [5.075, 13.368, 12.795], [6.021, 12.85, 5.379], [12.471, 12.498, 2.017], [0.911, 10.687, 4.488], [0.897, 13.491, 7.072], [4.583, 8.081, 6.601]]}}, "structure_relaxed_by_dft": {"cubic_cell_side_angstrom": 14.649, "positions_angstrom": {"S": [[6.338, 4.954, 11.359], [12.667, 4.582, 14.458], [4.925, 5.967, 14.338], [13.238, 7.564, 1.499], [0.798, 4.979, 2.212], [9.346, 7.656, 10.395], [1.06, 10.035, 14.46], [10.007, 4.719, 11.552], [11.747, 12.122, 5.601], [0.474, 11.12, 10.354], [9.695, 0.154, 4.589], [3.974, 11.115, 2.027], [0.857, 7.104, 6.37], [7.121, 2.39, 5.837], [8.085, 9.13, 7.693], [9.461, 10.157, 0.887], [2.218, 7.872, 11.882], [12.945, 2.203, 2.358], [5.63, 11.06, 9.035], [3.682, 3.139, 3.822], [12.459, 13.432, 8.701], [3.112, 13.403, 9.974], [12.181, 8.479, 5.424], [0.213, 5.096, 11.562]], "Sb": [[7.305, 7.489, 5.425], [12.614, 1.727, 4.718], [13.755, 7.745, 10.038], [13.201, 10.421, 6.572], [7.11, 7.474, 9.311], [10.401, 2.985, 13.209], [6.922, 12.612, 10.375], [4.893, 9.655, 14.501], [3.725, 1.352, 7.528], [3.849, 5.306, 5.245], [12.443, 14.44, 14.464], [8.557, 14.493, 0.261], [0.025, 13.646, 9.706], [0.349, 7.794, 3.956], [9.571, 10.969, 5.338], [2.71, 5.305, 11.607], [6.95, 12.11, 14.472], [4.058, 9.891, 4.337], [3.269, 12.302, 7.778], [0.762, 2.163, 13.538], [10.765, 14.442, 10.164], [4.103, 9.559, 10.502], [13.574, 5.595, 6.119], [3.727, 14.457, 1.044], [14.012, 6.654, 14.053], [4.775, 4.034, 7.726], [2.715, 11.798, 11.84], [6.134, 7.439, 1.394], [3.08, 2.554, 0.535], [8.201, 3.608, 10.261], [10.214, 7.783, 8.089], [4.817, 0.82, 4.847], [1.423, 2.611, 2.885], [10.983, 9.483, 3.305], [1.859, 9.918, 8.646], [0.072, 3.28, 9.827], [2.48, 7.968, 14.395], [11.835, 10.506, 0.223], [6.096, 3.911, 13.605], [1.555, 11.606, 1.672], [8.119, 0.366, 7.173], [8.272, 12.948, 3.652], [8.617, 2.305, 3.901], [8.923, 7.449, 0.328], [8.393, 10.816, 12.324], [12.948, 4.904, 2.259]], "Te": [[10.74, 3.787, 5.193], [6.832, 9.609, 3.538], [6.765, 8.547, 12.509], [6.318, 5.257, 3.824], [6.379, 0.923, 1.768], [9.16, 12.431, 8.63], [12.463, 5.485, 8.787], [10.319, 1.901, 8.319], [0.185, 3.068, 6.076], [12.194, 7.986, 12.349], [6.037, 0.898, 9.165], [2.495, 5.361, 8.793], [11.926, 9.878, 9.163], [11.425, 12.427, 12.751], [0.547, 14.04, 13.886], [12.765, 1.788, 11.398], [8.233, 5.217, 7.856], [8.194, 1.167, 12.44], [2.351, 2.073, 11.227], [8.46, 4.396, 0.49], [9.753, 6.943, 3.067], [3.047, 7.609, 2.948], [2.483, 14.167, 3.73], [5.09, 13.501, 12.858], [6.191, 12.892, 5.581], [12.345, 12.671, 2.023], [0.744, 10.597, 4.25], [0.743, 13.489, 7.023], [4.809, 7.855, 6.788]]}}, "structure_as_vasp_had_left_it": {"cubic_cell_side_angstrom": 14.639, "positions_angstrom": {"S": [[6.342, 4.935, 11.34], [12.704, 4.481, 14.413], [4.92, 5.964, 14.305], [13.112, 7.484, 1.465], [0.715, 5.001, 2.302], [9.333, 7.633, 10.379], [1.003, 10.007, 14.516], [10.019, 4.705, 11.532], [11.728, 12.139, 5.609], [0.482, 11.101, 10.345], [9.679, 0.15, 4.575], [3.948, 11.15, 2.006], [0.88, 7.076, 6.3], [7.092, 2.392, 5.799], [8.072, 9.113, 7.677], [9.523, 10.167, 0.933], [2.172, 7.89, 11.88], [12.938, 2.14, 2.387], [5.637, 11.032, 9.046], [3.651, 3.149, 3.823], [12.479, 13.417, 8.691], [3.125, 13.375, 10.0], [12.231, 8.497, 5.435], [0.216, 5.085, 11.555]], "Sb": [[7.287, 7.509, 5.428], [12.588, 1.679, 4.746], [13.74, 7.752, 10.024], [13.188, 10.45, 6.607], [7.093, 7.455, 9.305], [10.462, 2.948, 13.156], [6.925, 12.597, 10.392], [4.864, 9.67, 14.496], [3.708, 1.386, 7.522], [3.825, 5.338, 5.208], [12.491, 14.449, 14.478], [8.58, 14.48, 0.254], [0.048, 13.638, 9.725], [0.283, 7.873, 3.962], [9.574, 10.954, 5.325], [2.708, 5.353, 11.591], [6.979, 12.082, 14.482], [4.062, 9.933, 4.321], [3.301, 12.289, 7.794], [0.793, 2.183, 13.495], [10.76, 14.407, 10.147], [4.101, 9.516, 10.495], [13.564, 5.577, 6.081], [3.705, 14.492, 1.032], [14.005, 6.599, 14.04], [4.76, 4.074, 7.702], [2.716, 11.752, 11.851], [6.093, 7.413, 1.408], [3.078, 2.619, 0.555], [8.209, 3.582, 10.24], [10.208, 7.762, 8.068], [4.807, 0.849, 4.835], [1.372, 2.618, 2.896], [10.961, 9.504, 3.238], [1.862, 9.9, 8.626], [0.111, 3.29, 9.788], [2.451, 7.964, 14.422], [11.889, 10.501, 0.218], [6.094, 3.895, 13.585], [1.506, 11.634, 1.704], [8.099, 0.359, 7.156], [8.248, 12.929, 3.643], [8.606, 2.3, 3.869], [8.901, 7.352, 0.359], [8.415, 10.792, 12.317], [12.858, 4.87, 2.237]], "Te": [[10.728, 3.768, 5.206], [6.839, 9.613, 3.508], [6.766, 8.529, 12.53], [6.308, 5.266, 3.791], [6.394, 0.921, 1.771], [9.143, 12.421, 8.594], [12.463, 5.477, 8.759], [10.324, 1.886, 8.298], [0.184, 3.039, 6.091], [12.186, 7.948, 12.348], [6.026, 0.91, 9.158], [2.454, 5.379, 8.767], [11.883, 9.876, 9.182], [11.444, 12.442, 12.756], [0.611, 14.041, 13.879], [12.773, 1.766, 11.375], [8.224, 5.206, 7.828], [8.201, 1.15, 12.414], [2.395, 2.082, 11.186], [8.467, 4.371, 0.497], [9.735, 6.938, 3.114], [3.014, 7.653, 2.936], [2.455, 14.177, 3.707], [5.096, 13.456, 12.864], [6.166, 12.889, 5.579], [12.431, 12.661, 2.04], [0.784, 10.657, 4.334], [0.781, 13.514, 7.04], [4.774, 7.888, 6.775]]}}, "notes_on_the_results": {"why_null": "Values of youngs_modulus_gpa, bulk_modulus_gpa and shear_modulus_gpa that aren't known to be sound are left out."}, "run_times": ["melt and quench on a learned NEP in LAMMPS, and an anneal on PET-MAD-S 1.6, 6 runs (99 to 101 atoms): 672 to 1,347 s each on 4 vCPUs (AMD EPYC, Intel Xeon).", "r²SCAN+rVV10 relaxation in our DFT code, 6 runs (99 to 101 atoms): 63 to 172 s each on 8 vCPUs (AMD EPYC, Intel Xeon).", "r²SCAN optical spectrum and HSE06 levels in our DFT code, 6 runs (99 to 101 atoms): 110 to 163 s each on 16 vCPUs (AMD EPYC)."]}